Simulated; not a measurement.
{"property": "XPS core-level shifts at a defect", "host": "zinc-blende InP", "formula": "InP", "space_group": "F-43m", "defect": "an interstitial H", "symbol": "H_i(-1)", "charge": -1, "series": ["Core-level shifts of the host's atoms around an interstitial guest in zinc-blende InP"], "method": "Every value is calculated by DFT, and not measured, in the plane-wave PAW program VASP 6.6.1. The cell has 216 sites, on a lattice from r²SCAN in our DFT code, with one mean-value k-point, a cutoff of 320 eV and the PAW files H, In and P_GW. The In that gets a hole has In_d instead, whose d shell is in the valence, both with the hole and without, but not in the relaxation or the table of atoms. The start is the lowest state of this charge in an earlier search of many sites, shapes and spins, in r²SCAN and HSE06. Its relaxation is in the meta-GGA r²SCAN, as a closed shell. That state's bonds, charges and core levels are used to choose at most three atoms, within 5.5 Å of the defect. On that structure, r²SCAN, the screened hybrid HSE06 and the GGA PBEsol give each one's binding energy as the difference of two total energies (ΔSCF), without and with a whole core hole. Its electron leaves the cell, the valence electrons relax, and the atoms and the other core electrons are held. The hole has no spin, and there is no spin–orbit coupling. Such an energy holds a constant of the PAW file, so only its shift is given, from a reference in the same supercell. Our own code aligns each cell with the perfect one by its far atoms' core levels, and takes out the potential of a charged defect's images, as Kumagai and Oba's point charges (Phys. Rev. B 89, 195205) in the crystal's calculated static permittivity. Bader charges are from critic2, with the smooth valence density summed in the whole density's basins, so they can differ from all-electron ones. The warm-ups start from neutral atoms' density, which in a charged cell draws a harmless warning from VASP's mixer (BRMIX).", "definitions": "A positive shift is to a higher binding energy. It's that between two peaks of one sample, with one Fermi level, in the limit of few defects. A defect that moves the Fermi level also moves all the peaks together, which isn't counted. A charged defect's own potential is counted, with no screening by free carriers or by a nearby defect of the other sign. The initial-state part is from the Kohn–Sham core level in the ground state, and the screening part is the rest, which is negative where the electrons screen the hole better than at the reference. The final state is the one that an SCF with a closed shell reached, and there are no satellites, widths or intensities. Few atoms lie beside a dilute defect, so a shift doesn't show that its peak could be seen. A small v is a vacancy.", "lab_check": "This method missed its lab check, whose mark was a mean miss of 25%. On 36 shifts of a host's atom with one or two known bonds changed, r²SCAN's mean miss was 0.63 eV, or 56% of the measured shifts' mean size (59% in HSE06 and 52% in PBEsol). Of the 34 that were measured at 0.3 eV or more, it gave 33 the right sign and 1 almost no shift, but it gave the smaller shift of Si–H in silicon the wrong sign. All are lines of O, C, Si, Ge or As, so no metal's line was checked, and none was measured at a lone defect in a bulk crystal. They are of the same bond at a surface, at an interface or in a film, where its strain, screening and charge differ. Our shift was too large in 13 of the 14 where our defect was charged (mostly O–H), and too small in 15 of the 22 where it was neutral. On 6 shifts between two forms of a guest, mostly in heavily doped or implanted samples, r²SCAN's mean miss was 2.55 eV (89%), with every sign right. Most of that miss is from two shifts in SiO₂ between forms of opposite charge, which it made about 2.5 times too large.", "known_error": "In our tests in r²SCAN, a cell about twice as large moved 35 shifts at 16 charged defects by a mean 0.02 eV (1.5% of their mean size) and at most 0.08, and 12 shifts at 6 neutral ones by a mean 0.04 eV (6%) and at most 0.15, at a deep defect in silicon. A cutoff of 600 eV with harder PAW files for the light elements moved 20 shifts by a mean 0.01 eV (0.7%). Like atoms' core levels in the perfect cells differ by up to 0.04 eV, and mostly by under 0.01, so a shift of under 0.1 eV means little. Searching 61 defects again, with three times the random moves, found a lower state at 7 of their 183 stable charges (4%).", "notes": ["H has no core level.", "With one k-point, atoms that should be alike beside a deep defect in silicon can differ in their places and shifts, and the most shifted of them is the one given. This host's narrow gap probably gives it the same error.", "In our tests on a few gas molecules, the frozen core of this PAW file for P made P 2p shifts about 8% larger than all-electron ΔSCF's in PySCF."], "lines": [{"line": "In 3d", "atom": "In2", "which": "the In whose bonds the defect changes most, or one of several such, which is on or near a site of its own, 2.1 Å from the nearest part of the defect", "neighbours_in_r²SCAN": "1 H at 2.06 Å and 4 P at 2.56 to 2.74 Å", "Bader_charge_in_r²SCAN_e": 0.9, "against": "the line of In in the perfect crystal", "shift_eV": {"r²SCAN": -0.6, "HSE06": -0.61, "PBEsol": -0.57}, "agreement_between_methods": "The three methods agree on the sign. They span 0.04 eV, or 7% of their mean size.", "parts_in_r²SCAN_eV": {"initial_state": -0.6, "screening": 0.0}, "alignment_and_images_included_in_r²SCAN_eV": -0.17, "reference_sites_in_r²SCAN": [{"neighbours": "4 P at 2.56 Å", "Bader_charge_e": 0.82}]}, {"line": "P 2p", "atom": "P6", "which": "of the P at and around the defect, the one with the largest initial-state shift, which is on or near a site of its own, 3.0 Å from the nearest part of the defect", "neighbours_in_r²SCAN": "4 In at 2.53 to 2.56 Å", "Bader_charge_in_r²SCAN_e": -0.81, "against": "the line of P in the perfect crystal", "shift_eV": {"r²SCAN": -0.43, "HSE06": -0.44, "PBEsol": -0.4}, "agreement_between_methods": "The three methods agree on the sign. They span 0.04 eV, or 9% of their mean size.", "parts_in_r²SCAN_eV": {"initial_state": -0.42, "screening": -0.01}, "alignment_and_images_included_in_r²SCAN_eV": -0.17, "reference_sites_in_r²SCAN": [{"neighbours": "4 In at 2.56 Å", "Bader_charge_e": -0.82}]}], "structure_in_r²SCAN": {"shape": "One H lies between the sites, with 4 In at 2.06 to 2.46 Å.", "largest_force_eV_per_Å": 0.03, "nearest_and_most_shifted_atoms": {"columns": "atom, x, y and z (Å from the defect's middle), Bader charge (e), and initial-state shift (eV; In 3d and P 2p) from its own site in the perfect crystal, or for one of the defect's own atoms from its reference. The initial-state shifts of In are rough here, with the d shell frozen, which has moved them by up to 0.6 eV, or more than their size", "rows": ["H1 0.000 0.000 0.000 -0.51 –", "In2 -1.189 1.192 -1.187 +0.90 -0.54", "In3 1.445 -1.441 -1.352 +0.87 -0.34", "In4 -1.356 -1.443 1.448 +0.87 -0.34", "In5 1.450 1.362 1.451 +0.87 -0.34", "P6 0.078 -0.074 -3.015 -0.81 -0.42", "P7 -3.016 -0.074 0.081 -0.81 -0.42", "P8 0.079 3.019 0.081 -0.81 -0.42", "P9 0.052 -3.060 0.055 -0.81 -0.31", "P10 3.063 -0.048 0.055 -0.81 -0.31", "P11 0.053 -0.048 3.064 -0.81 -0.31", "P12 -2.773 2.777 -2.770 -0.81 -0.36", "In13 -1.433 -1.544 -4.415 +0.82 -0.25", "In14 -4.417 -1.544 -1.431 +0.82 -0.25", "In15 1.548 1.437 -4.415 +0.82 -0.25", "In16 -4.417 1.437 1.550 +0.82 -0.25"]}, "primitive_cell_Å": ["2.9534 -2.9534 0.0000", "-2.9534 0.0000 -2.9533", "2.9534 2.9534 0.0000"], "supercell_matrix": [[-3, -6, -3], [-3, 0, 3], [-3, 0, -3]], "nearest_image_Å": 17.7}, "run_times": ["r²SCAN relaxation in VASP, with core levels and a triplet's single point (217 atoms): 2,066 s on 16 vCPUs (AMD EPYC).", "r²SCAN relaxation of the perfect cell in VASP, with core levels (216 atoms): 286 s on 16 vCPUs (Intel Xeon).", "r²SCAN single point in VASP, and its Bader charges in critic2, 2 runs (216 to 217 atoms): 446 to 494 s each on 16 vCPUs (AMD EPYC, Intel Xeon).", "r²SCAN single points without a core hole and with each, in VASP, from a semilocal warm-up, 4 runs (216 to 217 atoms): 763 to 1,284 s each on 16 vCPUs (AMD EPYC, Intel Xeon).", "HSE06 single point without a core hole, in VASP, from a semilocal warm-up, 4 runs (216 to 217 atoms): 1,524 to 2,700 s each on 16 vCPUs (AMD EPYC).", "HSE06 single point with a core hole, in VASP, from a semilocal warm-up, 4 runs (216 to 217 atoms): 2,253 to 2,738 s each on 16 vCPUs (AMD EPYC, Intel Xeon).", "PBEsol single points without a core hole and with each, in VASP, from a semilocal warm-up, 4 runs (216 to 217 atoms): 291 to 674 s each on 16 vCPUs (AMD EPYC, Intel Xeon).", "PBEsol single point without a core hole, in VASP, from a semilocal warm-up (216 atoms): 126 s on 16 vCPUs (Intel Xeon)."]}